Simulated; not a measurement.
{"material": "amorphous B₅₉Si₁₈N₁₂H₁₁ at 2.339 g/cm³", "family": "covalent amorphous films", "design": {"base": "B", "second": "N", "second_percent": 12, "third": "Si", "third_percent": 18, "fourth": "H", "fourth_percent": 11, "packing": 94}, "nominal_atomic_percent": {"B": 59.0, "H": 11.0, "N": 12.0, "Si": 18.0}, "method": "Learned potentials (NEPs) cooled 6 melts of about 108 atoms (starting temperature 2800 to 3300 K) at 6.1 to 29 K/ps, at the design's density. Of several coolings of each, the amorphous one of lowest energy was annealed by the learned potential PET-MAD. The amorphous ones were 6 from NEP89. r²SCAN+rVV10 then relaxed each glass's atoms at 0 K. Springs hindered gas molecules from forming while it was hot, and where there is Si they also hinder any O from bonding to C or H. The density is an input. So fast a quench leaves far more dangling bonds than a real film has, and the composition may really crystallise or unmix. VASP then calculated the cells in r²SCAN+rVV10 at one k-point, without spin. A cell counts as relaxed if no force is over 0.15 eV/Å. A learned potential proposes how the ions follow a strain or a field, and directions in which it slides are pinned. That can leave one cell's modulus a fifth too high. The moduli are Voigt's averages, an upper bound. Neighbours are counted within 0.4 Å of the sum of their covalent radii but not across four-membered rings, and their means are over the atoms other than hydrogen. The mean bond length averages each kind of bond's median, and leaves out bonds to hydrogen. The formation energy is from the elements' crystals and molecules, whose runs had their own cutoff and k-meshes, with no correction. The electrons' responses are plain r²SCAN's. The spectrum is of independent electrons on a finer mesh, with the empty bands raised by HSE06's shift. The index is at 633 nm, from ε∞ in a finite field, with that spectrum's dispersion. A defect's absorption can pull a cell's index below √ε∞.", "check_against_measurements": {"summary": "Against measurements on deposited films, at their measured densities, this method's mean error, and its root-mean-square error in a change, were: Young's modulus 15% high and 31% (9 cases, and 4 with no value); index 31% high and 76% (10 cases, and 7 with no value); dielectric constant κ 4% low and 23% (13 cases, and 1 with no value). Over amorphous materials of all sorts, they were 1% high and 2% for 50 bond lengths, and 1% high and 13% for 53 coordination numbers. The index did no better than predicting no change. No formation energy or thermal conductivity was compared.", "properties": {"Young's modulus": {"bar": "missed, with an error in a change of 31%, against a bar of 22% and 143% for predicting no change", "least_change_taken_as_resolved": "37%"}, "dielectric constant κ": {"bar": "missed, with an error in a change of 23%, against a bar of 15% and 40% for predicting no change", "least_change_taken_as_resolved": "27%"}, "mean bond length": {"bar": "missed, with an error in a change of 2.7% among films, against a bar of 2% and 22% for predicting no change", "least_change_taken_as_resolved": "4%"}, "mean coordination number": {"bar": "missed, with an error in a change of 13% (15% among films), against a bar of 10% and 69% for predicting no change", "least_change_taken_as_resolved": "17%"}}, "failed": {"refractive index": "an error in a change of 76%, against a bar of 3.5% and 18% for predicting no change"}}, "density_g_per_cm3": {"mean": 2.339, "standard_error": 0.0, "cells": 6}, "youngs_modulus_gpa": {"mean": 219.632, "standard_error": 6.296, "cells": 5}, "mean_coordination": {"mean": 4.883, "standard_error": 0.018, "cells": 6}, "mean_bond_length_angstrom": {"mean": 1.826, "standard_error": 0.005, "cells": 6}, "formation_energy_ev_per_atom": {"mean": -0.044, "standard_error": 0.007, "cells": 6}, "pressure_gpa": {"mean": -0.698, "standard_error": 0.965, "cells": 6}, "reuss_lower_bound_on_youngs_modulus_gpa": 212.159, "neighbours": {"B": {"B": {"number": 4.323, "median_distance_angstrom": 1.78}, "H": {"number": 0.174, "median_distance_angstrom": 1.202}, "N": {"number": 0.286, "median_distance_angstrom": 1.491}, "Si": {"number": 0.643, "median_distance_angstrom": 2.055}}, "H": {"B": {"number": 0.931, "median_distance_angstrom": 1.202}, "N": {"number": 0.028, "median_distance_angstrom": 1.035}, "Si": {"number": 0.222, "median_distance_angstrom": 1.631}}, "N": {"B": {"number": 1.41, "median_distance_angstrom": 1.491}, "H": {"number": 0.026, "median_distance_angstrom": 1.035}, "Si": {"number": 1.705, "median_distance_angstrom": 1.755}}, "Si": {"B": {"number": 2.111, "median_distance_angstrom": 2.055}, "H": {"number": 0.137, "median_distance_angstrom": 1.631}, "N": {"number": 1.137, "median_distance_angstrom": 1.755}, "Si": {"number": 0.872, "median_distance_angstrom": 2.376}}}, "notes_on_the_results": {"remarks": ["Cell 1 gave no response to a field. Its gap in r²SCAN is under 0.25 eV, which is too narrow for a finite field.", "Cell 2 gave no response to a field. Its gap in r²SCAN is under 0.25 eV, which is too narrow for a finite field.", "Cell 2 gave no elastic constants. The learned potential, which proposes the ions' moves, kept sliding into other minima.", "Cell 4 gave no response to a field. Its ε∞ was very uneven or far too large, as a level in the gap can make it, and is left out.", "HSE06's highest filled and lowest empty levels at Γ, which may be a defect's, lie 0.47, 0.25, 1.07, 1.36 eV apart in the cells. It puts the six levels on each side of the gap 0.50 eV further apart, on average, than r²SCAN does."]}, "run_times": ["melt and quenches on learned NEPs in LAMMPS, and an anneal on PET-MAD-S 1.6, 6 runs (107 to 110 atoms): 5,555 to 8,600 s each on 4 vCPUs (AMD EPYC).", "r²SCAN+rVV10 relaxation in VASP, 6 runs (107 to 110 atoms): 336 to 1,274 s each on 16 vCPUs (AMD EPYC, Intel Xeon).", "r²SCAN response to a field in VASP, with no result, 2 runs: 46 to 53 s each on 16 vCPUs (AMD EPYC, Intel Xeon).", "r²SCAN+rVV10 elastic constants in VASP, 5 runs (107 to 110 atoms): 730 to 1,089 s each on 16 vCPUs (AMD EPYC, Intel Xeon).", "HSE06 levels in VASP, 4 runs (107 to 110 atoms): 49 to 170 s each on 16 vCPUs (AMD EPYC, Intel Xeon).", "r²SCAN optical spectrum in VASP, 4 runs (107 to 110 atoms): 225 to 351 s each on 16 vCPUs (AMD EPYC, Intel Xeon).", "r²SCAN+rVV10 elastic constants in VASP, with no result: 359 s on 16 vCPUs (AMD EPYC).", "r²SCAN response to a field in VASP, 2 runs (107 to 110 atoms): 476 to 1,235 s each on 16 vCPUs (AMD EPYC, Intel Xeon).", "r²SCAN+rVV10 force constants in VASP (110 atoms): 667 s on 16 vCPUs (AMD EPYC).", "r²SCAN+rVV10 force constants in VASP, with no result: 223 s on 16 vCPUs (Intel Xeon)."]}